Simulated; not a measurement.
{"step": "As• + H₂ → As–H + H", "site": "a dangling bond on As, backed by one As, one Ga and one In", "place": "1.3 Å into the In₀.₅Ga₀.₅As from interface 1, the upper As-terminated (001) face of In₀.₅Ga₀.₅As under Al₂O₃", "stack": "Al₂O₃ on As-terminated In₀.₅Ga₀.₅As(001)", "series": ["a molecule that passivates one dangling bond and frees an H atom (at H105, a dangling bond on As, backed by one As, one Ga and one In) in a stack of Al₂O₃ on As-terminated In₀.₅Ga₀.₅As(001), by the molecule", "the step X• + H₂ → X–H + H (X is the site's own atom), at the dangling bonds in a stack of Al₂O₃ on As-terminated In₀.₅Ga₀.₅As(001)"], "model": "The clean cell has 247 atoms and is 11.8 × 11.7 Å in the plane. It repeats 20 Å of In₀.₅Ga₀.₅As and 12 Å of amorphous Al₂O₃, with no vacuum. The cell is a periodic stack of 20 Å of In₀.₅Ga₀.₅As(001), at its own r²SCAN lattice in the plane, and 12 Å of amorphous Al₂O₃, of about 3.2 g/cm³. The alloy is ordered, with In and Ga in alternate planes that are normal to the interface. The channel's two faces have 13 As–Al and 4 As–H bonds, and 4 As–As between their own atoms. The film has just enough oxygen to close every shell. The learned potentials NEP89 and PET-MAD melted the film and cooled it over about 110 ps, with restraints that kept the faces' chosen bonds, the layers and a small dipole, and kept it from crystallising. It was chosen from several such quenches for a clean gap and a weak field in the channel, in r²SCAN. r²SCAN made and undid 12 defects in it, to let it settle, and relaxed its atoms and its period. A real interface has many local structures, and this is only one model. Its faces' As was allowed to bond to the film's metal but not to O, which sets a large dipole. Seven As atoms there are threefold. In HSE06 the film's bands, and probably its defects' levels with them, lie 1.7 eV lower against the channel than on a cation-terminated (001) face, and the barrier for electrons is 1.1 eV in place of 2.8. Measured barriers are nearer the latter.", "method": "Plane-wave PAW DFT in our DFT code, with waves that fade out about a cutoff of 510 eV and end at 561, the one k-point (¼, ¼, ¼) and 0.01 eV of Gaussian smearing. A model of springs sketched routes for this step, with its possible partners and the sides from which they meet. A learned potential followed those, and proposed 4 routes. The meta-GGA r²SCAN took a single point at each one's top, and relaxed the ends of each, with all atoms free in a fixed lattice. It ran a climbing-image nudged elastic band of five inner images on 3 of them, and the one with about the lowest top is given, with a preference for the named bonds and for low ends. That path dipped under an end, so it was run again from the dip. The screened hybrid HSE06 then relaxed that route's ends and band again. The values in the double range-separated hybrid HISS and the long-range corrected hybrid LC-ωPBE are single points on HSE06's structures. The values in r²SCAN+rVV10 and the GGA RPBE are single points on r²SCAN's structures. The periodic images of each stage's fitted dipole are removed by this study's own model of layered dielectrics. Every functional's start, top and end were solved with a search for lower electronic states. This is one step at one site of one model, and another mechanism can be lower. The energies have no vibrations, tunnelling or temperature.", "known_errors": "Against 10 measured activation energies of H₂'s reaction with dangling bonds and of the H's loss, with zero-point terms, HSE06 was 0.35 eV off on average (16% of their size). That missed our marks, but beat predicting no change between like cases. The others' mean misses were: HISS 0.36 eV (17%), r²SCAN 0.39 eV (18%). At the Si and Ge of a channel, its barriers counted from H₂ in the gas were on average 0.33 eV too low (21%), and its energies to free an H atom 0.48 eV too high (18%). Some of the measured barriers count from H₂ dissolved in the oxide, which could move that first error by 0.1 eV (6%) either way. Those are all in Si, SiGe, SiC or SiO₂, and no other material's, passivant's or step's energy was checked. In 162 cases drawn at random, a wider search from another seed found a top over 0.1 eV lower in r²SCAN for 11, by up to 1.05 eV (65% of its barrier). In 124 cases, VASP's r²SCAN barrier on the same structures differed by 0.01 eV on average (0.9%). A site alone was relaxed once from the clean stack's structure, with no search for lower forms. ", "notes": ["In HSE06 and r²SCAN the H that is given off ends bonded to As104, and not as a free atom.", "In r²SCAN another route's start, with the reactants placed otherwise, lies 0.34 eV under this one's, so the barrier from there is that much higher.", "In r²SCAN another route's end, with the products placed otherwise, lies 0.38 eV under this one's, so the barrier from there is that much higher.", "In HSE06, HISS, r²SCAN, r²SCAN+rVV10 and RPBE the end has an electron in the stack's own bands, or on atoms further from the site. Its energy then may depend on this thin cell, so no barrier or reaction energy uses it.", "In LC-ωPBE the end has spin or a change of bonds elsewhere in the stack. Its energy then depends on this thin cell, so no barrier or reaction energy uses it."], "conventions": "The reaction energy is the end's less the start's. Each is this route's own local minimum, with the reactants or the products side by side, and their lowest form can lie well under it. Atoms keep their numbers in the clean stack, but for added ones and the site's own H, which follow those, and z runs across the layers. Each near atom is given in one periodic image, so a bond may cross the cell's edge. An IAO charge is an atom's charge in our DFT code's intrinsic atomic orbitals.", "bonds_in_HSE06": {"broken": ["H248–H249"], "formed": ["As99–H248", "As104–H249"]}, "agreement_of_the_functionals": {"spread_of_the_barrier": "0.45 eV, or 44% of HSE06's barrier"}, "paths": {"HSE06": {"distance_along_it_angstrom": [0.0, 0.82, 1.59, 2.54, 3.5, 4.57, 5.5], "uncorrected_energy_eV": [0.0, 0.05, 0.02, 0.15, 1.02, -0.01, -0.14], "lengths_angstrom": {"As99–H248": [2.74, 2.48, 2.76, 2.44, 1.77, 1.52, 1.51], "As104–H249": [3.56, 3.29, 2.77, 2.57, 1.77, 1.51, 1.5], "H248–H249": [0.75, 0.75, 0.75, 0.76, 1.18, 2.49, 2.77]}}, "r²SCAN": {"distance_along_it_angstrom": [0.0, 0.85, 1.66, 2.57, 3.53, 4.46, 5.37], "uncorrected_energy_eV": [0.0, 0.06, 0.02, 0.15, 0.98, 0.08, -0.11], "lengths_angstrom": {"As99–H248": [2.76, 2.48, 2.84, 2.52, 1.78, 1.52, 1.52], "As104–H249": [3.51, 3.25, 2.72, 2.5, 1.75, 1.51, 1.5], "H248–H249": [0.75, 0.75, 0.75, 0.75, 1.19, 2.35, 2.76]}}}, "hydrogen's_vibrations_in_r²SCAN": {"moving_atoms_with_all_others_held": ["H248", "H249"], "harmonic_modes_per_cm": {"start": [286, 413, 460, 650, 753, 4216], "top": ["1205i", 364, 620, 889, 1062, 1207], "end": [454, 480, 608, 652, 2147, 2210]}, "zero_point_energy_to_add_eV": {"barrier": {"H": -0.163, "D": -0.116}, "reverse_barrier": {"H": -0.149, "D": -0.106}, "reaction_energy": {"H": -0.014, "D": -0.01}}}, "electrons_in_HSE06": {"gap of In₀.₅Ga₀.₅As, eV": 0.52, "start": {"iao_charges": {"H248": 0.02, "H249": 0.04, "As99": -0.18}, "hirshfeld_spins": {"As104": 0.55, "As99": 0.09}, "localised orbitals over the valence edge of In₀.₅Ga₀.₅As": [{"eV": 0.61, "spin": "down", "filling": 0.0, "largest_shares": {"As104": 0.42, "As99": 0.09, "Ga96": 0.07}}]}, "top": {"iao_charges": {"H248": -0.02, "H249": -0.04, "As99": -0.07}, "hirshfeld_spins": {"As104": 0.21, "As99": 0.16, "H248": 0.09, "H249": 0.07}, "localised orbitals over the valence edge of In₀.₅Ga₀.₅As": [{"eV": 0.33, "spin": "up", "filling": 1.0, "largest_shares": {"As104": 0.16, "As99": 0.14, "H248": 0.1, "H249": 0.09}}, {"eV": 1.12, "spin": "down", "filling": 0.0, "largest_shares": {"As104": 0.11, "As99": 0.1, "H248": 0.07, "H249": 0.06}}]}, "end": {"iao_charges": {"H248": 0.0, "H249": 0.01, "As99": 0.06}, "hirshfeld_spins": {"Ga94": 0.19, "As102": 0.09, "As86": 0.07, "Ga78": 0.05}}}, "ends_in_HSE06": {"start": [{"atom": "H248", "bonds_angstrom": {"H249": 0.752}}, {"atom": "H249", "bonds_angstrom": {"H248": 0.752}}, {"atom": "As99", "bonds_angstrom": {"As104": 2.429, "Ga92": 2.524, "In91": 2.633}, "bond_angles_degrees": [94.3, 107.0, 108.9]}], "end": [{"atom": "H248", "bonds_angstrom": {"As99": 1.514}}, {"atom": "H249", "bonds_angstrom": {"As104": 1.503}}, {"atom": "As99", "bonds_angstrom": {"H248": 1.514, "As104": 2.467, "Ga92": 2.605, "In91": 2.669}, "bond_angles_degrees": [96.8, 100.4, 108.5, 113.4, 114.4, 120.0]}]}, "near_atoms_in_HSE06_angstrom": {"start": {"H249": [0.36, -1.64, 0.89], "H248": [-0.06, -1.26, 0.4], "As104": [-0.03, 0.72, -1.74], "As99": [1.9, -0.73, -1.44], "Al210": [-1.0, -0.53, 2.43], "O191": [-2.18, -1.27, 1.22], "O217": [0.7, 0.13, 2.66], "O247": [-1.19, 2.67, 0.51], "O243": [-1.71, 1.1, 2.64], "Al225": [-2.51, 1.91, 1.28], "O229": [1.43, -2.39, 2.42], "Ga96": [-2.21, -0.05, -3.0], "Al114": [-2.26, -3.05, 0.74], "Al185": [2.1, -0.91, 3.19], "In91": [0.79, -2.78, -2.66], "In89": [1.05, 2.94, -2.72], "O168": [-1.55, -1.62, 3.76], "H106": [-2.38, 3.36, -1.49], "As102": [-0.83, -4.18, -1.0], "O170": [3.65, -1.24, 2.2], "Al200": [3.15, -2.92, 1.82], "Ga92": [3.77, 0.09, -2.93], "O153": [2.41, -4.1, 0.54], "O132": [-2.11, -3.82, 2.35], "Al162": [0.84, -5.02, 0.63], "As83": [2.47, 1.54, -4.45], "Al230": [1.22, -3.81, 3.41], "O198": [0.31, -4.89, 2.35]}, "top, those over 0.1 Å from the start": {"H249": [0.0, 0.0, 0.0], "H248": [0.93, -0.72, 0.05], "As104": [-0.2, 0.75, -1.59], "As99": [1.78, -0.8, -1.51], "O191": [-2.08, -1.28, 1.17], "In91": [0.72, -2.88, -2.71], "As83": [2.43, 1.47, -4.38]}, "end, those over 0.1 Å from the start": {"H249": [-0.24, 0.77, -0.32], "H248": [1.93, -0.96, -0.31], "As104": [-0.12, 0.71, -1.82], "As99": [1.8, -0.84, -1.81], "Al210": [-0.99, -0.46, 2.5], "O191": [-2.02, -1.18, 1.2], "Ga96": [-2.29, -0.15, -3.05], "Al114": [-2.12, -2.97, 0.82], "In91": [0.62, -3.05, -2.74], "As102": [-0.83, -4.19, -0.86], "Ga92": [3.9, 0.12, -3.01], "O132": [-2.05, -3.76, 2.44], "Al162": [0.88, -4.95, 0.69]}}, "other_routes_in_r²SCAN": ["Its top lies 0.07 eV over the given one's.", "Its top lies 0.20 eV over the given one's."], "run_times": ["r²SCAN relaxation in our DFT code (247 atoms): 162 s on 16 vCPUs (AMD EPYC).", "r²SCAN single point with a search for lower states in our DFT code, 5 runs (246 to 248 atoms): 108 to 738 s each on 32 vCPUs (AMD EPYC, Intel Xeon).", "sketches of the reaction's routes from a model of springs: 5 s on 2 vCPUs (AMD EPYC).", "searches for saddles and their ends with a learned potential, and not DFT (248 atoms): 59 s on one shared H100.", "r²SCAN single point in our DFT code, 4 runs (248 atoms): 174 to 341 s each on 16 vCPUs (Intel Xeon).", "r²SCAN relaxation of a reaction's end in our DFT code, 11 runs (246 to 248 atoms): 218 to 748 s each on 16 vCPUs (AMD EPYC, Intel Xeon).", "r²SCAN elastic band in our DFT code, 4 runs (248 atoms): 1,770 to 7,416 s each on 32 vCPUs (AMD EPYC, Intel Xeon).", "HSE06 relaxation in our DFT code (247 atoms): 280 s on 32 vCPUs (AMD EPYC).", "HSE06 single point with a search for lower states in our DFT code (247 atoms): 54 s on one H200.", "HSE06 relaxation of a reaction's end in our DFT code, 3 runs (246 to 248 atoms): 48 to 56 s each on one H100.", "HSE06 elastic band in our DFT code (248 atoms): 422 s on one H100.", "HSE06 single point with a search for lower states in our DFT code, 4 runs (246 to 248 atoms): 59 to 72 s each on one H100.", "HISS single point with a search for lower states in our DFT code, 4 runs (246 to 248 atoms): 71 to 145 s each on one H100.", "HISS single point with a search for lower states in our DFT code (247 atoms): 81 s on one H200.", "RPBE single point with a search for lower states in our DFT code, 5 runs (246 to 248 atoms): 78 to 511 s each on 32 vCPUs (AMD EPYC, Intel Xeon).", "r²SCAN+rVV10 single point with a search for lower states in our DFT code, 5 runs (246 to 248 atoms): 88 to 630 s each on 32 vCPUs (AMD EPYC, Intel Xeon).", "LC-ωPBE single point with a search for lower states in our DFT code, 4 runs (246 to 248 atoms): 153 to 212 s each on one H100.", "LC-ωPBE single point with a search for lower states in our DFT code (247 atoms): 117 s on one H200.", "r²SCAN displacements of hydrogen in our DFT code, 3 runs (248 atoms): 766 to 2,658 s each on 16 vCPUs (AMD EPYC, Intel Xeon)."]}